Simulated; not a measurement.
{"series": "Substitutional Pt at the 90° Shockley partial (single period) in diamond-cubic elements", "what_changes": "the host", "about": "These values are gathered from the members' own records, and the series may have further members that aren't given here. A pair of members is compared in the methods that have both. The methods disagree on it if two put it in opposite orders, each by more than any stated margin, and it's otherwise too close to tell if one is within that margin. Signs are counted likewise. A percentage is null where the mean size is within the margin. Agreement between methods doesn't show that they're right.", "quantities": [{"quantity": "the binding energy at the best place found, with the Fermi level at mid-gap unless a note says otherwise, in eV (positive for attraction)", "methods_and_checks": ["Plane-wave PAW DFT, on periodic arrays of dislocations 1 to 4 nm apart. r²SCAN relaxed the structures, and the other methods are single points. This kind of calculation missed its small check against measurements. In Si, r²SCAN binds neutral O 44% and neutral B 90% more strongly than measured, and neutral Au 53% more weakly, though measurements average over sites. A weaker check of sites, mostly against images of nitride alloys, passed with 9 of 10: in eight cases in GaN, AlN and diamond (four from one experiment) r²SCAN puts the solute on the observed side of the core, as its size alone would, and in GaN it picks the dislocation that gathers more Al, but not the one that gathers more Mg. Binding energies in other hosts, and the charge levels, are unchecked."], "members": [{"member": "Si", "r²SCAN": 1.54, "HSE06": 1.67, "dielectric-dependent r²SCAN hybrid": 1.61}, {"member": "Ge", "note": "Its record lists doubts.", "r²SCAN": 1.21, "HSE06": 1.38, "dielectric-dependent r²SCAN hybrid": 1.27}], "agreement": {"margin": 0.03, "all methods": {"on_each_member's_sign": {"agree": 2, "disagree": 0}, "on_each_pair's_order": {"agree": 1, "disagree": 0}}, "HSE06 against r²SCAN": {"on_each_member's_sign": {"agree": 2, "disagree": 0}, "on_each_pair's_order": {"agree": 1, "disagree": 0}, "mean_difference": 0.15, "mean_absolute_difference_as_percent_of_the_mean_size": 10.9, "mean_absolute_difference_in_changes_between_members_as_percent_of_their_mean_size": 12.1}, "dielectric-dependent r²SCAN hybrid against r²SCAN": {"on_each_member's_sign": {"agree": 2, "disagree": 0}, "on_each_pair's_order": {"agree": 1, "disagree": 0}, "mean_difference": 0.065, "mean_absolute_difference_as_percent_of_the_mean_size": 4.7, "mean_absolute_difference_in_changes_between_members_as_percent_of_their_mean_size": 3.0}}}]}